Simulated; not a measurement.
{"formula": "Pr4NS3Cl3", "space_group": "P6_3mc", "property": "band gap under pressure", "method": {"name": "r²SCAN, from cells of slightly less and more volume with the shape and atoms relaxed, at 0 K", "program": "our DFT code", "known_error": "In our tests of r²SCAN on nine mostly stiff crystals without moments, the gap's dE/d ln V was on average 1.0 eV from the measured one and its dE/dP 7 meV per GPa, though a soft crystal's error per GPa can be many times that; none of those tests used our PAW files with 4f in the core."}, "notes": ["With 4f held in the core, the band edges are those of the other electrons, and the real crystal may have a 4f level between them.", "The remaining notes are on the crystal's structure and ground state.", "Pr is calculated as trivalent, with its 4f electrons held in the core, so their moment and levels are left out. Its PAW file is pslibrary's, regenerated with an added f projector that was set by agreement with VASP.", "The gap in r²SCAN is usually too narrow, but the 4f levels that are left out, above all Pr's and Tb's, can really lie inside a wide gap, and make the real one narrower still."], "caution": "Some of these results are doubtful; see the notes after them.", "structure": {"cell": {"a": 9.407, "c": 6.938}, "sites": [["Pr", "2b", "1/3", "2/3", 0], ["Pr", "6c", 0.2014, 0.7986, 0.4639], ["N", "2b", "1/3", "2/3", 0.3438], ["S", "6c", 0.4682, 0.5318, 0.743], ["Cl", "6c", 0.1312, 0.8688, 0.0729]], "relaxed_in": "r²SCAN", "starting_structure": "a measured one from the Crystallography Open Database"}, "values": {"gap_slope_with_pressure_meV_per_GPa": -4.7, "gap_slope_with_log_volume_eV": 0.29, "least_direct_gap_slope_with_log_volume_eV": 0.36, "hydrostatic_bulk_modulus_GPa": 61.7}, "ground_state": {"method": "r²SCAN", "program": "our DFT code", "energy_above_hull_meV_per_atom": 0, "band_gap_eV": 3.42, "magnetic_order_without_4f_moments": "none"}, "notes_on_the_results": {"notes": ["With 2% less and more volume (steps of 0.02 in ln V), and the shape and atoms relaxed, the pressure changes by +1.31 and −1.16 GPa, which is a bulk modulus of 61.7 GPa. Each 1% of volume changes a by 0.35% and c by 0.30%.", "The r²SCAN gap changes by −6 meV when squeezed and by +5 meV when stretched, so dE/d ln V is 0.29 eV and dE/dP is −4.7 meV per GPa.", "The least direct gap changes by −8 meV when squeezed and by +7 meV when stretched, so its dE/d ln V is 0.36 eV and its dE/dP is −5.8 meV per GPa.", "A slope of under 1 eV in the volume is within the method's error, so even its sign is unsure."]}, "run_times": {"this_property": ["Our DFT code, r²SCAN relaxation in a fixed cell, 7 runs (22 atoms, 96 k-points): from 18 s (1 step) to 43 s (4 steps) on 16 vCPUs (AMD EPYC), summing to 3.6 min.", "Our DFT code, r²SCAN single point with band energies, 3 runs (22 atoms, 36 k-points, bands at 29 k-points): 16 to 18 s each on 16 vCPUs (AMD EPYC), summing to 51 s.", "Together these used 71 vCPU-minutes."]}}